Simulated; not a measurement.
{"material": "amorphous SiO₂/largely crystalline HfO₂ with an oxide layer of 75% Nd and 25% Dy", "family": "dipole layers between amorphous silica and largely crystalline hafnia", "design": {"dopant": "Dy", "codopant": "Nd", "share": 75}, "added_cations_1e14_per_cm2": {"Dy": 1.81, "Nd": 5.44}, "method": "Learned potentials made this structure. NEP89 quenched the two films, and PET-MAD relaxed them, and then, with every mass set to 25 u, melted the middle of the stack at 5000 K, held it at 3200 K for 4.5 ps, cooled it to 1400 K in 9 ps and then to 100 K, and relaxed it. r²SCAN in our DFT code at 500 eV (PAW, Γ point, dipole correction) then relaxed it for up to 12 steps, towards 0.12 eV/Å. Atoms tagged 0 stayed where the potentials put them, and those tagged 2 moved as one body. The undoped stacks' and crystalline oxides' values were calculated beforehand in our DFT code, with the same PAW files. A threshold shift is the vacuum step of a blank, which is the same stack with a layer of HfO₂, less this stack's. The learned potential is poor for open 4f shells, so it melted Y in place of Dy, and only the DFT relaxation tells the two apart. There Dy is trivalent, with its 4f electrons held in the core, so their levels are left out of the gap. The learned potential is poor for open 4f shells, so it melted La in place of Nd, and only the DFT relaxation tells the two apart. There Nd is trivalent, with its 4f electrons held in the core, so their levels are left out of the gap.", "check_against_measurements": "This method missed its check: for six elements, differences between mean shifts were 0.32 V off, where 0.25 was allowed and predicting no change gives 0.44. That supports a large change's direction, and not its size. The other quantities are unchecked. Measured with Dy alone, in other stacks: about −0.25 V from a 1 nm cap, of which an unknown share reached the interface (Van Elshocht et al., Journal of Vacuum Science and Technology B 27, 209, 2009). No measured shift was compared for Nd.", "limits": "There is no silicon channel, gate metal or fixed charge, and the layer was put at the interface by hand. The potentials have no explicit long-range electrostatics. PET-MAD's energies favour large dipoles more than r²SCAN's do, so it probably exaggerates differences between layers. The slab's free faces can set its gap. The melt's height is fixed by an assumed volume for each oxide, which the added thickness mostly repeats.", "note": "This is one small glass. Its step scatters from glass to glass by 0.6 to 1.2 V, depending on the layer, so only the mean of many is a prediction. A state's shares are as our DFT code divides it among the atoms, and another division would give other shares.", "caution": "Some of these results are doubtful; see the notes after them.", "zero_of_the_shifts": "The blank only adds HfO₂ to HfO₂, which should shift nothing, yet its vacuum step lies 0.26 ± 0.05 V from that of the stack with no layer, for an unknown cause. So the zero of these shifts is unsure by about that much, and those from the blank were mostly more negative than the measured ones.", "threshold_shift_of_all_cells_V": {"mean": -0.584, "standard_error": 0.072, "cells": 128, "mean_from_the_stack_with_no_layer": -0.319}, "r2SCAN": {"vacuum_step_hafnia_less_silica_eV": -0.848, "slab_gap_eV": 3.796, "highest_filled_state_shares": {"O": 0.95, "Si": 0.0, "Hf": 0.05, "Dy": 0.0, "Nd": 0.0}, "lowest_empty_state_shares": {"O": 0.4, "Si": 0.0, "Hf": 0.58, "Dy": 0.0, "Nd": 0.02}, "threshold_shift_V": -0.575, "largest_force_left_eV_per_angstrom": 0.075, "dopants": {"Dy": {"effective_coordination_number": 4.87, "oxygen_bond_angstrom": 2.25, "share_of_its_oxygens_on_Si": 0.3, "share_of_its_oxygens_on_Hf": 0.7}, "Nd": {"effective_coordination_number": 5.51, "oxygen_bond_angstrom": 2.395, "share_of_its_oxygens_on_Si": 0.52, "share_of_its_oxygens_on_Hf": 0.61}}, "Si_O_Si_bridges": 40, "oxygens_on_one_Si": 16, "O_O_bonds": 0}, "structure_from_the_learned_potentials": {"cell_angstrom": [10.5, 10.5, 30.0], "elements": "O O Si O O O O O O Si Si O Si Si Si O O O Si O O O Si O O O Si Si O O Si O O O Si O Si O O Si O O O O O Si O Si O Si Si O O Si Si Si O O O O O Si O O O O Si Si O O O O Hf Hf O Hf O O Hf O Hf O O Hf Hf O Hf O Hf O O O O O O Hf O O O O O Hf O Hf O O Hf Hf O O Hf O O O O O O O O O Hf O O O O Hf O O Hf Hf Hf O O Hf O Hf Hf O O O O O Hf O O O Dy Dy O Nd O O Nd O O Nd Nd O Nd Nd O O O O", "tags": "10000100011111010100010000011110100100011101110110011100100100010010101011121212111122212122221111112211112121212221212212112212111122222222112211111111111111111111", "positions_angstrom": [[5.232, 4.228, 10.452], [2.27, 1.735, 8.684], [4.449, 5.534, 6.486], [8.019, 7.15, 5.494], [8.524, 3.012, 6.718], [1.009, 2.93, 12.776], [5.318, 6.712, 5.745], [0.569, 9.319, 8.934], [6.514, 10.289, 7.984], [3.054, 0.811, 9.826], [8.058, 8.87, 17.166], [5.937, 9.057, 10.136], [8.666, 0.914, 11.764], [2.084, 8.073, 13.306], [6.81, 8.898, 8.801], [7.819, 3.711, 14.723], [5.598, 1.404, 6.121], [8.385, 8.933, 9.425], [6.651, 0.181, 6.386], [6.735, 7.722, 7.691], [9.37, 0.597, 8.137], [2.192, 9.304, 14.376], [8.494, 4.187, 7.831], [1.124, 5.967, 8.609], [9.398, 8.479, 7.184], [2.342, 7.92, 7.462], [1.857, 1.486, 7.096], [0.91, 2.381, 11.259], [4.574, 0.86, 10.445], [6.645, 3.174, 12.482], [7.147, 2.497, 13.887], [7.057, 4.287, 8.531], [4.097, 2.735, 12.473], [2.818, 5.676, 6.392], [5.484, 4.293, 8.876], [9.285, 8.993, 16.071], [4.62, 2.615, 6.618], [8.17, 0.663, 5.949], [8.886, 5.684, 7.414], [3.994, 5.786, 13.807], [8.418, 7.395, 13.095], [5.134, 5.236, 12.819], [1.88, 10.378, 6.864], [3.525, 7.283, 13.459], [9.149, 9.914, 12.104], [0.204, 4.751, 9.56], [4.791, 5.529, 8.081], [1.812, 3.586, 14.033], [4.518, 5.728, 15.357], [1.972, 9.331, 8.097], [1.638, 6.504, 7.142], [7.296, 0.824, 10.838], [1.87, 8.609, 11.802], [5.196, 3.794, 12.033], [9.27, 1.555, 6.814], [6.573, 7.714, 6.072], [10.018, 5.673, 10.678], [0.367, 1.914, 6.537], [4.869, 4.063, 5.886], [5.703, 10.093, 12.546], [4.868, 2.918, 8.22], [9.285, 6.987, 6.532], [3.149, 9.836, 9.089], [6.082, 1.563, 14.712], [9.59, 3.572, 8.859], [6.321, 9.27, 5.599], [5.871, 10.483, 10.989], [9.541, 9.507, 8.44], [2.037, 1.176, 11.08], [3.066, 2.214, 6.299], [1.187, 3.642, 10.267], [0.346, 6.641, 6.141], [4.855, 4.996, 20.341], [8.408, 3.558, 20.501], [9.402, 8.42, 20.163], [3.103, 0.758, 22.969], [5.197, 0.025, 18.723], [8.353, 9.85, 22.49], [1.658, 0.056, 20.0], [6.602, 7.445, 24.504], [5.87, 0.837, 16.826], [6.767, 8.537, 20.293], [4.734, 5.747, 18.502], [4.899, 1.898, 19.78], [10.102, 6.006, 22.98], [3.099, 4.632, 24.454], [8.356, 3.341, 24.077], [9.309, 5.769, 16.062], [4.854, 8.593, 24.075], [6.352, 0.57, 20.902], [1.354, 7.122, 22.688], [4.851, 1.876, 22.684], [4.853, 7.124, 22.686], [3.101, 9.882, 24.437], [3.5, 3.377, 20.169], [8.284, 10.162, 20.331], [10.362, 3.217, 20.526], [6.551, 5.98, 20.91], [4.635, 2.318, 17.806], [3.06, 8.804, 20.176], [10.101, 7.444, 24.503], [3.103, 6.005, 22.981], [8.178, 4.912, 19.063], [2.697, 1.869, 16.845], [6.158, 3.376, 20.269], [8.323, 1.738, 19.755], [6.602, 6.008, 22.978], [0.478, 5.012, 16.832], [10.107, 2.191, 24.497], [8.262, 10.038, 18.29], [8.353, 8.596, 24.075], [1.797, 1.65, 18.792], [8.358, 4.6, 22.498], [1.357, 1.876, 22.678], [1.348, 9.847, 22.49], [3.473, 0.737, 20.821], [6.605, 9.888, 24.447], [9.918, 5.999, 20.889], [4.858, 9.848, 22.491], [10.108, 4.634, 24.455], [1.589, 4.086, 20.391], [3.103, 2.188, 24.504], [6.761, 9.455, 16.295], [10.281, 0.372, 20.757], [4.848, 4.598, 22.498], [4.852, 3.341, 24.079], [3.986, 0.524, 16.037], [6.603, 4.634, 24.449], [3.478, 5.647, 17.014], [4.967, 9.434, 20.412], [8.126, 6.907, 19.896], [0.635, 4.253, 14.929], [8.351, 7.124, 22.686], [10.105, 0.756, 22.971], [6.603, 2.194, 24.5], [1.353, 8.591, 24.075], [6.603, 0.759, 22.972], [3.105, 7.442, 24.506], [10.102, 9.886, 24.446], [8.354, 1.875, 22.684], [7.419, 2.064, 17.084], [1.093, 0.726, 16.397], [1.356, 3.34, 24.076], [1.353, 4.596, 22.495], [1.031, 9.402, 18.504], [7.916, 7.445, 17.92], [7.824, 4.223, 16.943], [1.028, 9.034, 16.244], [9.849, 3.511, 17.376], [10.25, 7.934, 11.405], [1.195, 5.256, 18.844], [2.609, 2.434, 14.815], [9.793, 1.337, 17.871], [9.886, 1.783, 11.122], [2.451, 3.987, 16.912], [1.124, 7.397, 19.954], [7.672, 9.268, 13.914], [1.865, 6.814, 16.784], [9.345, 5.448, 13.76], [3.808, 0.725, 13.639], [2.694, 4.853, 13.61], [0.723, 7.19, 13.602], [8.274, 1.419, 13.294], [2.974, 5.806, 20.885]]}, "structure_after_r2SCAN": {"cell_angstrom": [10.5, 10.5, 30.0], "elements": "O O Si O O O O O O Si Si O Si Si Si O O O Si O O O Si O O O Si Si O O Si O O O Si O Si O O Si O O O O O Si O Si O Si Si O O Si Si Si O O O O O Si O O O O Si Si O O O O Hf Hf O Hf O O Hf O Hf O O Hf Hf O Hf O Hf O O O O O O Hf O O O O O Hf O Hf O O Hf Hf O O Hf O O O O O O O O O Hf O O O O Hf O O Hf Hf Hf O O Hf O Hf Hf O O O O O Hf O O O Dy Dy O Nd O O Nd O O Nd Nd O Nd Nd O O O O", "tags": "10000100011111010100010000011110100100011101110110011100100100010010101011121212111122212122221111112211112121212221212212112212111122222222112211111111111111111111", "positions_angstrom": [[5.185, 4.313, 10.417], [2.27, 1.735, 8.684], [4.449, 5.534, 6.486], [8.019, 7.15, 5.494], [8.524, 3.012, 6.718], [0.9, 2.999, 12.701], [5.318, 6.712, 5.745], [0.569, 9.319, 8.934], [6.514, 10.289, 7.984], [3.034, 0.804, 9.834], [7.984, 9.094, 16.957], [5.936, 9.066, 10.135], [8.634, 0.961, 11.702], [1.996, 8.238, 13.098], [6.81, 8.898, 8.801], [7.827, 3.84, 14.55], [5.598, 1.404, 6.121], [8.388, 8.928, 9.421], [6.651, 0.181, 6.386], [6.735, 7.722, 7.691], [9.37, 0.597, 8.137], [2.162, 9.49, 14.145], [8.494, 4.187, 7.831], [1.124, 5.967, 8.609], [9.398, 8.479, 7.184], [2.342, 7.92, 7.462], [1.857, 1.486, 7.096], [0.876, 2.4, 11.205], [4.551, 0.863, 10.452], [6.612, 3.269, 12.363], [7.117, 2.614, 13.767], [7.057, 4.287, 8.531], [4.042, 2.835, 12.381], [2.818, 5.676, 6.392], [5.484, 4.293, 8.876], [9.201, 9.179, 15.841], [4.62, 2.615, 6.618], [8.17, 0.663, 5.949], [8.886, 5.684, 7.414], [3.881, 5.935, 13.605], [8.373, 7.441, 12.938], [5.096, 5.35, 12.729], [1.88, 10.378, 6.864], [3.423, 7.418, 13.203], [9.104, 9.966, 12.055], [0.196, 4.772, 9.561], [4.791, 5.529, 8.081], [1.752, 3.731, 13.878], [4.362, 5.921, 15.165], [1.972, 9.331, 8.097], [1.638, 6.504, 7.142], [7.267, 0.856, 10.775], [1.726, 8.714, 11.589], [5.15, 3.889, 11.983], [9.27, 1.555, 6.814], [6.573, 7.714, 6.072], [9.994, 5.68, 10.681], [0.367, 1.914, 6.537], [4.869, 4.063, 5.886], [5.701, 10.157, 12.542], [4.868, 2.918, 8.22], [9.285, 6.987, 6.532], [3.149, 9.836, 9.089], [5.98, 1.763, 14.577], [9.59, 3.572, 8.859], [6.321, 9.27, 5.599], [5.86, 10.502, 10.976], [9.541, 9.507, 8.44], [2.02, 1.204, 11.078], [3.066, 2.214, 6.299], [1.195, 3.657, 10.22], [0.346, 6.641, 6.141], [4.742, 5.235, 20.128], [8.295, 3.774, 20.307], [9.307, 8.656, 19.927], [2.988, 1.033, 22.744], [5.109, 0.239, 18.522], [8.237, 10.124, 22.265], [1.553, 0.25, 19.806], [6.486, 7.72, 24.278], [5.801, 1.031, 16.657], [6.674, 8.791, 20.083], [4.641, 5.984, 18.296], [4.793, 2.136, 19.584], [9.987, 6.28, 22.755], [2.983, 4.906, 24.229], [8.241, 3.616, 23.851], [9.214, 5.935, 15.874], [4.739, 8.867, 23.849], [6.231, 0.828, 20.682], [1.239, 7.396, 22.463], [4.736, 2.151, 22.458], [4.738, 7.399, 22.46], [2.985, 10.157, 24.212], [3.379, 3.618, 19.962], [8.182, 10.401, 20.104], [10.256, 3.469, 20.345], [6.425, 6.238, 20.687], [4.55, 2.528, 17.61], [2.946, 9.027, 20.005], [9.986, 7.719, 24.278], [2.988, 6.28, 22.755], [8.077, 5.135, 18.872], [2.608, 2.065, 16.674], [6.042, 3.62, 20.065], [8.22, 1.973, 19.537], [6.487, 6.283, 22.752], [0.394, 5.224, 16.659], [9.991, 2.466, 24.272], [8.209, 10.278, 18.054], [8.238, 8.87, 23.85], [1.659, 1.84, 18.59], [8.242, 4.875, 22.272], [1.242, 2.15, 22.453], [1.233, 10.122, 22.265], [3.364, 0.97, 20.598], [6.49, 10.162, 24.221], [9.836, 6.26, 20.681], [4.743, 10.123, 22.266], [9.992, 4.908, 24.229], [1.472, 4.354, 20.192], [2.988, 2.463, 24.278], [6.685, 9.648, 16.076], [10.169, 0.611, 20.509], [4.733, 4.872, 22.272], [4.737, 3.616, 23.853], [3.894, 0.688, 15.894], [6.488, 4.909, 24.223], [3.366, 5.883, 16.833], [4.856, 9.664, 20.208], [8.02, 7.145, 19.682], [0.597, 4.435, 14.773], [8.236, 7.399, 22.461], [9.989, 1.031, 22.745], [6.487, 2.469, 24.274], [1.238, 8.866, 23.849], [6.487, 1.034, 22.746], [2.99, 7.716, 24.281], [9.987, 10.16, 24.22], [8.239, 2.15, 22.458], [7.368, 2.231, 16.886], [0.986, 0.933, 16.206], [1.24, 3.615, 23.851], [1.238, 4.871, 22.27], [0.944, 9.592, 18.3], [7.809, 7.682, 17.714], [7.782, 4.382, 16.776], [0.951, 9.25, 16.024], [9.792, 3.709, 17.226], [10.123, 7.972, 11.348], [1.066, 5.537, 18.654], [2.578, 2.612, 14.672], [9.75, 1.548, 17.718], [9.858, 1.799, 11.036], [2.365, 4.202, 16.774], [1.02, 7.624, 19.736], [7.655, 9.322, 13.806], [1.758, 7.038, 16.588], [9.303, 5.53, 13.63], [3.812, 0.878, 13.568], [2.604, 4.98, 13.347], [0.644, 7.357, 13.464], [8.221, 1.492, 13.217], [2.854, 6.071, 20.659]]}, "notes_on_the_results": {"known_limit": "Where our DFT code holds a lanthanide's 4f shell in the core, it uses pslibrary's PAW files with an added f projector. That projector was set by agreement with VASP, so a repeat in VASP isn't wholly independent. "}, "run_times": ["melt and quench of 2 cells with the learned potential PET-MAD, 64 runs (164 atoms): 2,217 to 6,336 s each on 4 vCPUs (AMD EPYC, Intel Xeon).", "r²SCAN relaxation in our DFT code, 128 runs (164 atoms): 153 to 1,060 s each on 16 vCPUs (AMD EPYC, Intel Xeon).", "HSE06 single point in our DFT code, 4 runs (164 atoms): 430 to 1,171 s each on 16 vCPUs (AMD EPYC, Intel Xeon)."]}